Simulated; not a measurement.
{"formula": "La2AgZn5", "space_group": "Cmcm", "property": "optical response and colour of a metal", "method": {"name": "r²SCAN", "program": "dft", "known_error": "In our tests on 21 metals, its reflectance near 633 nm missed the measured one by 4 percentage points in the median, but by 19 to 28 in copper, TiN and AuAl₂, and in an earlier test by 38 in VN."}, "notes": ["The spectrum is that of independent particles, without local fields or spin–orbit coupling. The free electrons' damping isn't calculated, but taken as 0.1 eV. The transitions between bands are smeared by 0.1 eV, and their lifetimes, which would smooth peaks and dips, are left out.", "A reflectance is a flat surface's at normal incidence, and the colour is that of its mirror reflection in daylight. They and ε are means over polarisations. The film is free-standing and has that mean ε, and the sunlight is AM1.5G. The sphere is far smaller than the wavelength, and a value for a range is a mean over photon energy.", "r²SCAN misplaces the f levels of La, so the transitions from or to them are unreliable.", "The lowest plasmon is taken as the first energy at which ε₁ rises through zero with an ε₂ under 2, or under 5 if that zero is sharp. The strongest peak of energy loss can lie far higher. Over 8 eV ε₁ often grazes zero, so the plasmon can be many eV wide, and another zero could have counted. Its energy hasn't been tested against measurement."], "values": {"unscreened_plasma_energy_of_free_electrons_eV": 3.15, "least_unscreened_plasma_energy_over_polarisations_eV": 2.22, "polarisation_of_plasmon_and_onset": "along a", "lowest_plasmon_eV": 12.03, "interband_onset_eV": null, "reflectance_percent": {"450 nm": 58, "550 nm": 58, "633 nm": 60, "650 nm": 61}, "permittivity_at_633_nm": {"ε1": -7.0, "ε2": 17}, "interband_ε2": {"0.5 eV": 90, "0.75 eV": 70, "1 eV": 47, "1.25 eV": 35, "1.5 eV": 24, "2 eV": 17, "3 eV": 8.7, "5 eV": 6.5}, "plasmonic_quality_−ε1/ε2_at_633_nm": 0.4, "colour_CIELAB": {"L*": 81, "a*": 1, "b*": 1, "C*": 2}, "sunlight_absorbed_by_an_opaque_piece_percent": 35, "daylight_through_a_10_nm_film_percent": 27, "width_of_hyperbolic_range_eV": 0.0, "absorption_of_a_small_sphere_in_water_um2_per_um3": {"400 to 700 nm": 20, "700 to 1350 nm": 4.6}, "mean_interband_ε2_from_800_to_2500_nm": 51}, "structure": {"cell": {"a": 4.407, "b": 16.691, "c": 9.129}, "sites": [["La", "4a", 0, 0, 0], ["La", "4c", 0, 0.2024, 0.25], ["Ag", "4c", 0, 0.5554, 0.25], ["Zn", "4c", 0, 0.3979, 0.25], ["Zn", "8f", 0, 0.1838, 0.6107], ["Zn", "8f", 0, 0.3451, 0.5152]], "relaxed_in": "r²SCAN", "starting_structure": "a calculated one from the Alexandria database"}, "ground_state": {"method": "r²SCAN", "program": "dft", "energy_above_hull_meV_per_atom": 20, "magnetic_order": "none"}, "notes_on_the_results": {"notes": ["The free electrons' plasma energy is 3.15 eV (3.8 along a, 2.2 along b and 3.2 along c). The plasmon is given for light polarised along a, where the crystal conducts best. That polarisation's ε₁ first rises through zero at 3.48 eV, but with an ε₂ of 6.0 that is too damped to count as a plasmon. The lowest zero that is sharp, or has little loss, is the plasmon at 12.03 eV.", "Up to 8 eV, the mean ε₂ of the transitions between bands has a local peak of 8.9 at 4.2 eV. For light polarised along a, the ε₂ of the transitions between bands is already over 1 at 0.3 eV, the lowest energy that is looked at, so no onset is given. A clear window, in which it stays under 1 just above the plasmon, is looked for only where the plasmon lies under 5 eV.", "At 633 nm, depending on the polarisation, it reflects 61% along a, 64% along b and 56% along c, a contrast of 7 points by the unrounded values.", "Between 0.5 and 5 eV, a small sphere of it in water absorbs with its most prominent peak at 3.36 eV, where its cross-section for each volume is 55 μm² per μm³ and ε is −3.9 + 5.2i for the polarisation that absorbs most. By 5 eV that cross-section has risen further, to 79. The sphere's plasmon needs ε₁ near −3.5 and a small ε₂.", "From 3.48 eV to 4.10 eV, ε₁ is negative for one polarisation and positive for another, and that is the widest of several such stretches. But to count as hyperbolic it has to be larger in size than ε₂ in both, and no such range is 0.05 eV wide. Within that stretch it comes nearest at 3.74 eV, where ε is 2.3 + 7.4i along a, −1.6 + 5.1i along b and −0.29 + 7.6i along c."]}, "run_times": {"this_property": ["r²SCAN single point with independent-particle optics (16 atoms, 192 k-points, 96-point k-mesh for the optics, 248 bands, k·p interpolation between the k-points): 63 s on 16 vCPUs (AMD EPYC)."]}}